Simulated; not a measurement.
{"formula": "FeCoRh2", "space_group": "I-4m2", "property": "electric field gradients and quadrupole couplings", "method": {"name": "r²SCAN", "program": "dft", "known_error": "In our tests on 74 crystals, none a known magnet or with a U, 83 quadrupole couplings lay typically 10% from the measured ones, but small ones can be far off, and in four salts with nearly degenerate d orbitals Fe's Mössbauer splittings were mostly 1.6 to 3 times too large."}, "notes": ["The gradients are for atoms at rest. Vzz is the tensor's principal value of largest size. A coupling is the size of eQVzz/h, for the isotope's tabulated quadrupole moment Q (Stone, IAEA, INDC(NDS)-0833, 2021). A site's number counts its element's sites in the structure's order.", "The gradients are those of the magnetic state, whose order, uneven filling of the orbitals or slight distortion can give a site a gradient or an asymmetry that the structure's symmetry forbids. Where it makes a site's atoms differ, the largest is given. An NQR line leaves out the hyperfine field of that order, which would split it.", "The remaining notes are on the crystal's structure and ground state.", "r²SCAN puts the magnetic metals Cr, Fe and Co too low in energy beside many of their compounds, so one that has been made can seem unstable, most of all where that element is among its competing phases.", "r²SCAN can give a metal moments that are too large, or that the real one lacks, and can choose the wrong order."], "caution": "Some of these results are doubtful; see the notes after them.", "structure": {"cell": {"a": 3.674, "c": 7.726}, "sites": [["Fe", "2a", 0, 0, 0], ["Co", "2c", 0, 0.5, 0.25], ["Rh", "2b", 0, 0, 0.5], ["Rh", "2d", 0, 0.5, 0.75]], "relaxed_in": "r²SCAN", "starting_structure": "a calculated one from the Alexandria database"}, "values": {"sites": {"Fe": {"Vzz_1e21_V_per_m2": -0.57, "asymmetry": 0.0}, "Co": {"Vzz_1e21_V_per_m2": -3.32, "asymmetry": 0.0, "Vzz_axis": "along c", "isotope": "59Co", "quadrupole_coupling_size_MHz": 33.7, "highest_NQR_line_MHz": 7.22}, "Rh1": {"Vzz_1e21_V_per_m2": -2.25, "asymmetry": 0.0}, "Rh2": {"Vzz_1e21_V_per_m2": -2.04, "asymmetry": 0.0}}}, "ground_state": {"method": "r²SCAN", "program": "dft", "energy_above_hull_meV_per_atom": 97, "magnetic_order": "ferromagnetic"}, "notes_on_the_results": {"notes": ["By Löwdin's projections, Co's d orbitals hold 7.60 electrons, and dxy + dx²−y² − (dxz + dyz)/2 − dz² is −0.18, with z along the axis of Vzz. These counts move charge from anions to cations, so they compare only between sites with like neighbours, and to about 0.03 electron. A positive imbalance makes Vzz more positive, but uneven p orbitals, which aren't counted, often outweigh it.", "At Fe, Rh1 and Rh2, a coarser mesh of k-points may change the gradient by up to a quarter, or by 0.04 × 10²¹ V/m² where it is small.", "The remaining notes are on the crystal's structure and ground state.", "The ground state leaves out spin–orbit coupling, which is strong on Rh, and can change or remove the moments, and with them the order and any gap."]}, "run_times": {"this_property": ["r²SCAN single point with electric field gradients, 2 runs (4 atoms, spin-polarised): 45 s (7,776 k-points) and 1.9 min (21,296 k-points) on 16 vCPUs (AMD EPYC).", "r²SCAN single point (4 atoms, 3,888 k-points, spin-polarised): 3.8 min on 4 vCPUs (Intel Xeon).", "Together these used 58 vCPU-minutes."]}}